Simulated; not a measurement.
{"formula": "Sr2Co(CO3)F5", "space_group": "P2_1/c", "property": "refractive index and optical absorption", "method": {"name": "r²SCAN+U by independent particles, moved to HSE06's gap, without excitons, local fields, phonons or spin–orbit coupling", "program": "dft"}, "notes": ["The onsets share the error of HSE06's gap. In our tests on eight compounds of Cr, Fe, Co or Ni without moments, HSE06's gap was always wider than the measured one, by 0.5 to 2.3 eV, about as much as it lay above plain r²SCAN's.", "The remaining notes are on the crystal's structure and ground state.", "In a compound of low-spin Fe, Co or Ni without moments, the gap in r²SCAN+U can be too wide as well as too narrow."], "caution": "Some of these results are doubtful; see the notes after them.", "structure": {"cell": {"a": 5.471, "b": 8.708, "c": 13.425, "beta": 105.57}, "sites": [["Sr", "4e", 0.1917, 0.1089, 0.4028], ["Sr", "4e", 0.1916, 0.6387, 0.4118], ["Co", "4e", 0.2983, 0.6308, 0.6667], ["C", "4e", 0.3312, 0.126, 0.6426], ["O", "4e", 0.0957, 0.1211, 0.5908], ["O", "4e", 0.3788, 0.1319, 0.7422], ["O", "4e", 0.5037, 0.1251, 0.5945], ["F", "4e", 0.0197, 0.1298, 0.9332], ["F", "4e", 0.1773, 0.0294, 0.228], ["F", "4e", 0.1676, 0.7208, 0.2349], ["F", "4e", 0.3868, 0.7158, 0.0873], ["F", "4e", 0.4094, 0.009, 0.0853]], "relaxed_in": "r²SCAN+U (U = 2.3 eV on Co)", "starting_structure": "a calculated one from the Alexandria database"}, "values": {"refractive_index_at_long_wavelengths": 1.62, "electronic_permittivity": 2.62, "refractive_index_at_589_nm": 1.64, "refractive_index_at_589_nm_by_polarisation": {"along b": 1.56, "at 37° from a": 1.63, "at 53° from c": 1.72}, "birefringence_at_long_wavelengths": 0.139, "birefringence_at_589_nm": 0.158, "abbe_number": 42, "onset_of_direct_absorption_at_1_per_μm_eV": 4.66, "onset_above_band_gap_eV": 0.04, "onset_of_direct_absorption_at_10_per_μm_eV": 4.73, "direct_absorption_at_589_nm_per_μm": 0, "efficiency_of_an_ideal_solar_cell_0.5_μm_thick_by_direct_absorption_percent": 0.0}, "ground_state": {"method": "r²SCAN+U", "program": "dft", "energy_above_hull_meV_per_atom": 37, "magnetic_order": "none"}, "notes_on_the_results": {"notes": ["The shift to HSE06's gap, of 1.49 eV, is probably set by d or f levels. It would then be false for the other transitions, and this spectrum far from the real one.", "Every transition is moved up by 1.49 eV, which makes the least direct gap 4.64 eV, as in HSE06. That is also its band gap, to within 0.02 eV.", "The transition across r²SCAN+U's least direct gap, at Γ, is forbidden or nearly so: its Kane energy 2|p|²/m is under 0.01 eV. The first transition at that point whose mean Kane energy is 1 eV or more lies 1.97 eV higher. But absorption is strong just above that gap, so the transition across the least direct gap doesn't describe the edge.", "Some polarisation reaches 1 per μm at 4.64 eV, and at 4.84 eV all of them do, a spread of 0.20 eV. The first polarisation lies at 53° from a and the last along b, 90° apart.", "Up to 12 eV, the mean ε₂, smoothed by 0.1 eV, has 6 peaks, of which the lowest in energy and the most prominent are 1.4 at 4.9 eV, 1.7 at 6.6 eV, 2.9 at 8.8 eV and 3.0 at 9.4 eV.", "If this gap lies between the filled and the empty d levels of Co, HSE06 may overstate it, since in pyrite it sets such levels over 1 eV farther apart than GW does (Zhang and Jiang, 2021, Front. Chem. 9, 747972). The onsets would then be too high, and the index too low."], "on_the_method": {"known_error": "In our test on pyrite, in which so large a shift was set by d levels, this method put the edge of absorption over 1 eV too high."}}, "run_times": {"this_property": ["HSE06 single point with band energies (48 atoms, 18 k-points, bands at 7 k-points): 34 s on 32 vCPUs (AMD EPYC).", "r²SCAN+U single point with independent-particle optics (48 atoms, 72 k-points, 36-point k-mesh for the optics, 384 bands, k·p interpolation between the k-points): 68 s on 16 vCPUs (AMD EPYC).", "r²SCAN+U single point with independent-particle optics (48 atoms, 72 k-points, 1 k-point for the optics, 133 empty bands): 45 s on 16 vCPUs (AMD EPYC).", "Together these used 48 vCPU-minutes."]}}